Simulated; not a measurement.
{"formula": "MnSn2SbS5", "space_group": "Cmc2_1", "property": "relaxed structure and formation energy", "method": {"name": "r²SCAN+rVV10", "program": "dft", "known_error": "On crystals of molecules or chains in our tests, it missed measured formation enthalpies by 0.07 eV per atom and volumes by 3% on average. Its competing phases and elements may have used any of our builds. Put on one zero, their energies agreed within 0.13 meV per atom in nine of ten, but about one magnetic run in fifty ended in another state."}, "notes": ["The values with spin–orbit coupling rest on a further run, with no atom moved and the spins started along c. All the others leave it out.", "The hull is built from a list of measured and predicted phases of these elements, in the same method. Most of those were relaxed by a learned potential and then loosely by DFT, which in a few left the potential's cell as it was.", "In our tests the cohesive energies of 22 transition metals missed by 0.4 eV per atom on average, and a compound carries its elements' errors in proportion.", "A label such as Sn1 counts that element's sites, in the structure's order.", "Our list of phases has no other structure of this formula, so none was compared.", "A non-collinear magnetic order, of which none was calculated, may be lower.", "r²SCAN+rVV10 can give a metal moments that are too large, or that the real one lacks, and can choose the wrong order."], "caution": "Some of these results are doubtful; see the notes after them.", "structure": {"cell": {"a": 3.874, "b": 17.596, "c": 12.485}, "sites": [["Mn", "4a", 0, 0.0628, 0], ["Sn", "4a", 0, 0.3592, 0.3138], ["Sn", "4a", 0, 0.3979, 0.9707], ["Sb", "4a", 0, 0.3045, 0.6802], ["S", "4a", 0, 0.0284, 0.3694], ["S", "4a", 0, 0.1598, 0.6686], ["S", "4a", 0, 0.192, 0.0289], ["S", "4a", 0, 0.2167, 0.3307], ["S", "4a", 0, 0.4761, 0.5902]], "relaxed_in": "r²SCAN+rVV10", "before_relaxation": {"source": "a calculated one from the Alexandria database", "space_group": "Cmc2_1", "cell": {"a": 3.941, "b": 17.913, "c": 12.709}, "sites": [["Mn", "4a", 0, 0.0699, 0], ["Sn", "4a", 0, 0.351, 0.3252], ["Sn", "4a", 0, 0.4063, 0.9748], ["Sb", "4a", 0, 0.2981, 0.6723], ["S", "4a", 0, 0.0211, 0.3748], ["S", "4a", 0, 0.156, 0.6754], ["S", "4a", 0, 0.1972, 0.0191], ["S", "4a", 0, 0.2075, 0.321], ["S", "4a", 0, 0.4655, 0.5878]]}}, "values": {"formation_energy_eV_per_atom": -0.477, "energy_above_hull_meV_per_atom": 118, "cohesive_energy_eV_per_atom": 3.65, "band_gap_eV": 0.0, "states_at_fermi_level_per_eV_per_atom": 0.13, "unenhanced_sommerfeld_coefficient_mJ_per_K2_per_mol_of_atoms": 0.3, "density_g_per_cm3": 4.48, "volume_Å3_per_atom": 23.64, "magnetic_order": "antiferromagnetic", "kind_of_order_is_decided_in_this_method": true, "net_moment_μB_per_formula_unit": 0.0, "formation_energy_with_spin_orbit_eV_per_atom": -0.469, "band_gap_with_spin_orbit_eV": 0.0, "states_at_fermi_level_with_spin_orbit_per_eV_per_atom": 0.13, "dimensions_of_bonding": 1, "is_polar": true, "nearest_neighbours_Å": {"Mn–S": 2.29, "Sn–S": 2.52, "Sb–S": 2.55}, "neighbours": {"Mn": "4 S (1 at 2.29, 1 at 2.30 and 2 at 2.34 Å) [MnS₄, with angles of 98, 102, 112 and 144°]", "Sn1": "3 S (1 at 2.52 and 2 at 2.67 Å) [SnS₃ trigonal pyramid]", "Sn2": "7 S (2 at 2.65, 1 at 2.67 and 4 at 3.30 Å) [SnS₃ trigonal pyramid; 1 more S at 3.70 Å]", "Sb": "6 S (5 at 2.55 to 2.72 and 1 at 3.22 Å)", "S1": "1 Mn at 2.29 Å and 2 Sn at 2.65 Å", "S2": "1 Sb at 2.55 Å and 4 Sn (2 at 2.67 and 2 at 3.30 Å)", "S3": "1 Mn at 2.30 Å and 2 Sb at 2.71 Å", "S4": "3 Sn (1 at 2.52 and 2 at 3.30 Å) and 2 Sb at 2.72 Å", "S5": "2 Mn at 2.34 Å (112° apart), 1 Sn at 2.67 Å and 1 Sb at 3.22 Å"}, "shortest_distances_of_other_pairs_Å": {"Mn–Sn": 3.32, "Mn–Sb": 3.78, "Sn–Sb": 3.85, "Mn–Mn": 3.87, "Sn–Sn": 3.87, "Sb–Sb": 3.87}, "lowest_mixture_of_other_formulas": [{"formula": "Sb2S3", "space_group": "Pnma", "share_of_atoms": 0.278, "formation_energy_eV_per_atom": -0.319, "structure_is_from": "the Materials Project"}, {"formula": "Sn2S3", "space_group": "Pnma", "share_of_atoms": 0.278, "formation_energy_eV_per_atom": -0.523, "structure_is_from": "the Materials Project"}, {"formula": "MnS", "space_group": "F-43m", "share_of_atoms": 0.222, "formation_energy_eV_per_atom": -1.103, "structure_is_from": "the Materials Project"}, {"formula": "SnS", "space_group": "Pnma", "share_of_atoms": 0.222, "formation_energy_eV_per_atom": -0.522, "structure_is_from": "the Materials Project"}], "energy_above_that_mixture_meV_per_atom": 118}, "notes_on_the_results": {"notes": ["DFT reaches this structure both by itself and after a learned potential has taken the relaxation's first steps. No distortion of lower symmetry was looked for, except any that an order of spins or orbitals brings, so the crystal may be unstable against one.", "The states at the Fermi level are averaged over about 0.1 eV. Its bands overlap so little that this average may be what gives it most of them, so they and the Sommerfeld coefficient are only rough.", "Through its 4 S, Mn shares edges with 2 Sn and 2 Sb, and corners with 2 Mn (Mn–S–Mn 112°). Through its 3 S, Sn1 shares edges with 1 Sn and 2 Sb, and corners with 6 Sn (Sn–S–Sn 93 to 153°). Through its 7 S, Sn2 shares faces with 2 Sn, edges with 2 Mn, 1 Sn and 1 Sb, and corners with 4 Sn and 5 Sb. Through its 6 S, Sb shares edges with 2 Mn, 3 Sn and 2 Sb, and corners with 5 Sn.", "The strongest bonds, judged by their lengths, form chains, and the shortest contact between those is Sn–S at 3.30 Å.", "The formation energy is relative to antiferromagnetic δ-Mn (lower in r²SCAN+rVV10 than its usual form), grey Sn, rhombohedral Sb and orthorhombic S₈.", "The MnS in the mixture lies 13 meV per atom below its usual form, which is in space group Fm-3m (COD 9008675).", "Against the structure on which the magnetic orders were first compared, the lowest one's relaxation strains the crystal by up to 1.2% and shifts atoms by up to 0.09 Å.", "It has no gap, as the valence and conduction bands overlap, by at least 0.05 eV.", "With spin–orbit coupling it has no gap, as the valence and conduction bands overlap by at least 0.05 eV. Without it there is none, as they overlap by at least 0.05 eV. The two overlaps come from different k-points, so a change in them needn't all be the coupling's.", "Its bands, in r²SCAN+rVV10, touch or overlap only slightly, and that functional can close a real gap."]}, "run_times": {"relaxation_and_ground_state": ["The learned potential PET-OMat, first guess at the structure, which DFT may not use (18 atoms): 12 s on 4 vCPUs (AMD EPYC).", "r²SCAN+rVV10 single point, 2 runs (18 atoms, spin-polarised): 26 s (20 k-points) and 36 s (24 k-points) on 4 vCPUs (AMD EPYC).", "r²SCAN+rVV10 single point, 13 runs (spin-polarised, light settings): from 14 s (18 atoms, 120 k-points) to 64 s (36 atoms, 90 k-points) on 16 vCPUs, summing to 6.8 min.", "r²SCAN+rVV10 relaxation, 7 runs (spin-polarised): from 38 s (18 atoms, 40 k-points, 9 steps) to 7.4 min (36 atoms, 48 k-points, 16 steps) on 16 vCPUs (AMD EPYC), summing to 19 min.", "r²SCAN+rVV10 single point with band energies, 3 runs (36 atoms, 160 k-points, spin-polarised): from 2.4 min (bands at 26 k-points) to 5.1 min (bands at 108 k-points) on 16 vCPUs (AMD EPYC), summing to 11 min.", "r²SCAN+rVV10 single point with density of states (36 atoms, 24 k-points, 192-point k-mesh for the density of states, spin-polarised): 4.1 min on 16 vCPUs (Intel Xeon).", "r²SCAN+rVV10+SOC single point with density of states (36 atoms, 24 k-points, 192-point k-mesh for the density of states): 30 min on 16 vCPUs (AMD EPYC).", "r²SCAN+rVV10+SOC single point with band energies (36 atoms, 24 k-points, bands at 15 k-points): 1.9 min on 16 vCPUs (AMD EPYC).", "Together these used 19 vCPU-hours."]}}